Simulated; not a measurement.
{"formula": "TaFeIrGa", "space_group": "F-43m", "property": "Mössbauer parameters", "of": {"nucleus": "193Ir"}, "method": {"name": "r²SCAN", "program": "dft", "known_error": "These runs use the DFT code's usual PAW data, as the ground state did."}, "notes": ["The hyperfine field rests on the calculated magnetic order, leaves out its orbital and dipolar parts, which can be as large, and isn't given as a value. It has hardly been tested at this nucleus, and may be several times off.", "Spin–orbit coupling is left out, which can move the gradients at and beside Ta and Ir. In our tests it moved some heavy elements' by next to nothing, and Bi's in Bi₂Se₃ by over half.", "The gradients are those of the magnetic state, whose order, uneven filling of the orbitals or slight distortion can give a site a gradient or an asymmetry that the structure's symmetry forbids.", "The remaining notes are on the crystal's structure and ground state.", "r²SCAN puts the magnetic metals Cr, Fe and Co too low in energy beside many of their compounds, so one that has been made can seem unstable, most of all where that element is among its competing phases.", "r²SCAN can give a metal moments that are too large, or that the real one lacks, and can choose the wrong order."], "caution": "The crystal's structure or ground state is in some doubt; see the notes after the results.", "structure": {"cell": {"a": 6.121}, "sites": [["Ta", "4a", 0, 0, 0], ["Fe", "4c", 0.25, 0.25, 0.25], ["Ir", "4d", 0.75, 0.75, 0.75], ["Ga", "4b", 0.5, 0.5, 0.5]], "relaxed_in": "r²SCAN", "starting_structure": "a calculated one from the Open Quantum Materials Database"}, "values": {"sites": {"Ir": {"isomer_shift_mm_per_s": 0.83, "quadrupole_splitting_mm_per_s": -0.19, "Vzz_1e21_V_per_m2": -1.22, "asymmetry": 0, "Vzz_axis": "along ⟨100⟩", "contact_hyperfine_field_T": null}}}, "ground_state": {"method": "r²SCAN", "program": "dft", "energy_above_hull_meV_per_atom": 20, "magnetic_order": "antiferromagnetic"}, "notes_on_the_results": {"notes": ["The parameters are for atoms at rest. Velocities are for the γ ray of 73 keV. The splitting has the sign of eQVzz, for the ground level's tabulated quadrupole moment Q of +751 mb (Stone, IAEA, INDC(NDS)-0833, 2021).", "At Ir the calculation gives a contact hyperfine field of size 1.8 T.", "By Löwdin's projections in the DFT code, Ir's d orbitals hold 7.98 electrons, and dxy + dx²−y² − (dxz + dyz)/2 − dz² is −0.01, with z along the axis of Vzz. These counts move charge from anions to cations, so they compare only between sites with like neighbours, and to about 0.03 electron. A positive imbalance makes Vzz more positive, but uneven p orbitals, which aren't counted, often outweigh it.", "The isomer shift is against Ir metal, from the density at the nucleus by a straight line that is fitted to the measured shifts of 7 sites. So few sites make the known error itself unsure, and five of them are complex ions, which we calculated in salts of our own choice.", "The structure's symmetry would allow no gradient at Ir, but the magnetic order, or a distortion too slight to be shown, breaks that symmetry.", "The remaining notes are on the crystal's structure and ground state.", "In its magnetic order, a distortion strains the crystal by up to 0.9%, which is averaged out in the structure that is given."]}, "run_times": {"this_property": ["r²SCAN single point with electric field gradients (8 atoms, 3,528 k-points, spin-polarised): 95 s on 16 vCPUs (Intel Xeon).", "r²SCAN single point with electric field gradients on a coarser k-mesh as a check (8 atoms, 1,694 k-points, spin-polarised): 6.0 min on 4 vCPUs (Intel Xeon).", "r²SCAN single point (8 atoms, 768 k-points, spin-polarised): 65 s on 4 vCPUs (AMD EPYC).", "Together these used 54 vCPU-minutes."]}}